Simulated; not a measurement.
{"formula": "Zr2TiNi2Pd2As4", "space_group": "Pm", "property": "plasma frequency and Fermi velocity", "method": {"name": "r²SCAN", "program": "The DFT code and BoltzTraP2 26.3.1", "known_error": "In our tests on 28 metals, its plasma frequencies missed the measured ones by 13% in the median and were mostly too high, most of all in the magnets Fe and FeSn, at 1.7 and 2.6 times the measured."}, "notes": ["BoltzTraP2 interpolated the bands from 819 irreducible k-points. The sums over the Fermi surface are at 300 K, without spin–orbit coupling. The plasma frequency is Drude's, unscreened. All electrons are taken to have one mean free path λ, which isn't calculated. Correlations that make electrons heavier are left out."], "caution": "Some of these results are doubtful; see the notes after them.", "values": {"plasma_frequency_eV": 0.85, "rms_fermi_velocity_1e5_m_per_s": 1.74, "resistivity_times_mean_free_path_1e-16_ohm_m2": 128, "lowest_plasma_frequency_eV": 0.51, "highest_plasma_frequency_eV": 1.04, "resistivity_times_mean_free_path_along_best_axis_1e-16_ohm_m2": 82.1, "resistivity_times_mean_free_path_along_worst_axis_1e-16_ohm_m2": 317}, "structure": {"cell": {"a": 6.428, "b": 3.827, "c": 7.376, "beta": 90.11}, "sites": [["Zr", "1a", 0, 0, 0], ["Zr", "1b", 0.0692, 0.5, 0.6217], ["Ti", "1a", 0.507, 0, 0.1419], ["Ni", "1a", 0.3971, 0, 0.7591], ["Ni", "1a", 0.908, 0, 0.3698], ["Pd", "1b", 0.1748, 0.5, 0.253], ["Pd", "1b", 0.6857, 0.5, 0.8793], ["As", "1a", 0.3207, 0, 0.4461], ["As", "1a", 0.7695, 0, 0.6695], ["As", "1b", 0.3005, 0.5, 0.9326], ["As", "1b", 0.7664, 0.5, 0.2234]], "relaxed_in": "r²SCAN", "starting_structure": "a calculated one from the Open Quantum Materials Database"}, "ground_state": {"method": "r²SCAN", "program": "dft", "energy_above_hull_meV_per_atom": 42, "magnetic_order": "none"}, "notes_on_the_results": {"notes": ["The plasma frequency is 1.04 eV along b, 0.92 at 18° from c and 0.51 at 18° from the normal to the bc plane, with a root mean square of 0.85. On their own k-mesh, these sums have 0.15 states per eV and atom at the Fermi level.", "The resistivity times λ is 82.1 × 10⁻¹⁶ Ω m² along b, 124 at 17° from c and 317 at 17° from the normal to the bc plane, with a harmonic mean of 128.", "In this method it has few carriers, whose number rests on a slight overlap of the bands, so these figures are only rough."]}, "run_times": {"this_property": ["r²SCAN single point with band energies, 5 runs (11 atoms, 240 k-points): from 28 s (bands at 120 k-points) to 1.9 min (bands at 819 k-points) on 16 vCPUs (Intel Xeon), summing to 5.4 min.", "BoltzTraP2, band interpolation and Boltzmann transport, 3 runs (11 atoms, 4 bands): from 3 s (120 irreducible k-points) to 4 s (819 irreducible k-points) on 4 vCPUs (AMD EPYC), summing to 10 s.", "Together these used 87 vCPU-minutes."]}}